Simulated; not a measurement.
{"formula": "La6Rh3Ag", "space_group": "P2_1/m", "property": "plasma frequency and Fermi velocity", "method": {"name": "r²SCAN", "program": "The DFT code and BoltzTraP2 26.3.1", "known_error": "In our tests on 28 metals, its plasma frequencies missed the measured ones by 13% in the median and were mostly too high, most of all in the magnets Fe and FeSn, at 1.7 and 2.6 times the measured."}, "notes": ["BoltzTraP2 interpolated the bands from 5312 irreducible k-points. The sums over the Fermi surface are at 300 K, without spin–orbit coupling. The plasma frequency is Drude's, unscreened. All electrons are taken to have one mean free path λ, which isn't calculated. Correlations that make electrons heavier are left out."], "structure": {"cell": {"a": 12.169, "b": 4.221, "c": 12.478, "beta": 110.37}, "sites": [["La", "2e", 0.0433, 0.25, 0.3746], ["La", "2e", 0.2437, 0.25, 0.7877], ["La", "2e", 0.4077, 0.25, 0.5676], ["La", "2e", 0.4433, 0.25, 0.1064], ["La", "2e", 0.7399, 0.25, 0.733], ["La", "2e", 0.9048, 0.25, 0.0506], ["Rh", "2e", 0.0008, 0.25, 0.7942], ["Rh", "2e", 0.4205, 0.25, 0.3403], ["Rh", "2e", 0.6674, 0.25, 0.0487], ["Ag", "2e", 0.7991, 0.25, 0.4343]], "relaxed_in": "r²SCAN", "starting_structure": "a calculated one from the Alexandria database"}, "values": {"plasma_frequency_eV": 1.62, "rms_fermi_velocity_1e5_m_per_s": 2.39, "resistivity_times_mean_free_path_1e-16_ohm_m2": 49.0, "lowest_plasma_frequency_eV": 1.34, "highest_plasma_frequency_eV": 1.91, "resistivity_times_mean_free_path_along_best_axis_1e-16_ohm_m2": 38.7, "resistivity_times_mean_free_path_along_worst_axis_1e-16_ohm_m2": 67.2}, "ground_state": {"method": "r²SCAN", "program": "dft", "energy_above_hull_meV_per_atom": 17, "magnetic_order": "none"}, "notes_on_the_results": {"notes": ["The plasma frequency is 1.91 eV along b, 1.57 at 10° from [10−1] and 1.34 at 9° from [101], with a root mean square of 1.62. On their own k-mesh, these sums have 0.53 states per eV and atom at the Fermi level.", "The resistivity times λ is 38.7 × 10⁻¹⁶ Ω m² along b, 48.6 at 12° from [10−1] and 67.2 at 10° from [101], with a harmonic mean of 49.0."]}, "run_times": {"this_property": ["r²SCAN single point with band energies, 19 runs (20 atoms, 84 k-points): from 28 s (bands at 44 k-points) to 3.5 min (bands at 757 k-points) on 16 vCPUs, summing to 42 min.", "BoltzTraP2, band interpolation and Boltzmann transport, 5 runs (20 atoms, 11 bands): from 3 s (270 irreducible k-points) to 14 s (1,909 irreducible k-points) on 4 vCPUs (Intel Xeon), summing to 29 s.", "BoltzTraP2, band interpolation and Boltzmann transport (20 atoms, 11 bands, 5,312 irreducible k-points): 66 s on 32 vCPUs (AMD EPYC).", "Together these used 12 vCPU-hours."]}}